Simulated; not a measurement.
{"formula": "Hg2CdTe2Se", "space_group": "Cmc2_1", "property": "orbital make-up of the electronic states", "method": {"name": "r²SCAN+rVV10, with Löwdin's projections of the states", "program": "our DFT code", "known_error": "In our tests on 61 crystals, our DFT code and VASP agreed within 0.05 eV on a centre and 1 point on a share nine times in ten, but another choice of orbitals often changes a share by 10 to 60% of itself, and typically moves a centre by 0.1 eV, or by 0.3 for an early metal's d and 0.7 for a metal's p."}, "notes": ["Our DFT code projects the states on free atoms' orbitals, made orthogonal by Löwdin's method, and our own script averages over energy, so counts and shares are approximate.", "A shell's centre is the mean energy of the middle 80% of its filled states, over all its element's atoms, and its marks are the means around their 10% and 90% points. Its count includes its share of the bonds, so a formally empty shell has one too.", "In our tests against measurement (in arXiv:1505.05245 and arXiv:2007.11150), r²SCAN put the d states of Zn and Cd 1.6 to 3.2 eV too high.", "Energies are from the Fermi level, and states are counted down to −17 eV. A shell may have gaps between its marks, so its centre is a mean and needn't be a level. Weight in a distant band can pull a mark far out, and the centre too.", "Densities of states are of both spins, and are converged to about 5%, except beside narrow peaks and in dips. Those at the Fermi level are averaged over about 0.1 eV, so beside a steep edge they take in its tail.", "The rest of the states lies in shells that aren't named, such as most elements' outer s, or in no orbital, as between the atoms. Most metals' empty p shells aren't projected on, so their neighbours' counts and shares take in part of that weight.", "These states are calculated without spin–orbit coupling, which would split Hg 5d, Se 4p and Te 5p."], "caution": "The crystal's structure or ground state is in some doubt; see the notes after the results.", "structure": {"cell": {"a": 13.534, "b": 7.8, "c": 7.412}, "sites": [["Hg", "8b", 0.162, 0.1741, 0], ["Cd", "4a", 0, 0.3512, 0.4734], ["Te", "8b", 0.1625, 0.1696, 0.6183], ["Se", "4a", 0, 0.3384, 0.1166]], "relaxed_in": "r²SCAN+rVV10", "starting_structure": "a calculated one from the Alexandria database"}, "values": {"filled_shells": {"Hg 5d": {"electrons_per_atom": 10.0, "centre_eV": -6.85, "lower_mark_eV": -7.1, "upper_mark_eV": -6.0}, "Cd 4d": {"electrons_per_atom": 10.0, "centre_eV": -8.52, "lower_mark_eV": -8.7, "upper_mark_eV": -8.4}, "Te 5s": {"electrons_per_atom": 1.9, "centre_eV": -11.16, "lower_mark_eV": -11.6, "upper_mark_eV": -7.0}, "Te 5p": {"electrons_per_atom": 4.9, "centre_eV": -2.26, "lower_mark_eV": -5.7, "upper_mark_eV": -0.8}, "Se 4p": {"electrons_per_atom": 5.1, "centre_eV": -2.63, "lower_mark_eV": -5.8, "upper_mark_eV": -1.1}}, "states_at_the_fermi_level_per_eV_per_atom": 0.001, "mean_states_per_eV_per_atom_in_ranges_from_the_fermi_level": {"−1.5 to 0 eV": 0.61, "−0.3 to 0 eV": 0.099, "0 to 0.3 eV": 0.0, "0 to 1.5 eV": 0.017}, "shares_at_the_fermi_level_percent": {"Te 5p": 63, "Se 4p": 27, "Hg 5d": 7, "Cd 4d": 1, "the rest": 2}, "states_at_the_fermi_level_per_eV_per_atom_of_its_element": {"Hg 5d": 0.0, "Cd 4d": 0.0, "Te 5s": 0.0, "Te 5p": 0.003, "Se 4p": 0.002}}, "ground_state": {"method": "r²SCAN+rVV10", "program": "our DFT code", "energy_above_hull_meV_per_atom": 36, "magnetic_order": "none"}, "notes_on_the_results": {"notes": ["Within 1.5 eV of the Fermi level the density of states, per eV and atom and averaged over about 0.1 eV, is highest (1.16) at −1.20 eV. It stays above half of that from −2.58 to −0.83 eV. Unaveraged, it is under 0.002, as in a gap or a very light band, from about −0.02 to +0.47 eV.", "The remaining notes are on the crystal's structure and ground state.", "The ground state's bands, in r²SCAN+rVV10, touch or overlap only slightly, and that functional can close a real gap."]}, "run_times": {"this_property": ["Our DFT code, r²SCAN+rVV10 single point with density of states (12 atoms, 180 k-points, 900-point k-mesh for the density of states): 87 s on 16 vCPUs (AMD EPYC)."]}}